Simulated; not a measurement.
{"formula": "KMoO3(IO3)", "space_group": "P2_1/c", "property": "orbital make-up of the electronic states", "method": {"name": "r²SCAN, with Löwdin's projections of the states", "program": "our DFT code", "known_error": "In our tests on 61 crystals, our DFT code and VASP agreed within 0.05 eV on a centre and 1 point on a share nine times in ten, but another choice of orbitals often changes a share by 10 to 60% of itself, and typically moves a centre by 0.1 eV, or by 0.3 for an early metal's d and 0.7 for a metal's p."}, "notes": ["Our DFT code projects the states on free atoms' orbitals, made orthogonal by Löwdin's method, and our own script averages over energy, so counts and shares are approximate.", "A shell's centre is the mean energy of the middle 80% of its filled states, over all its element's atoms, and its marks are the means around their 10% and 90% points. Its count includes its share of the bonds, so a formally empty shell has one too.", "What a shell has below the lowest energy that is counted, as in the 2s bands of N, O and F, is left out, so its count can be short.", "Energies are from the valence-band top, and states are counted down to −12 eV, or −17 for K 3p. A shell may have gaps between its marks, so its centre is a mean and needn't be a level. Weight in a distant band can pull a mark far out, and the centre too.", "The shares of the highest filled and the lowest empty state are means over any states that are degenerate with them. Those within 0.3 eV can differ, since a flatter band nearby can outweigh that state.", "The rest of the states lies in shells that aren't named, such as most elements' outer s, or in no orbital, as between the atoms. Most metals' empty p shells aren't projected on, so their neighbours' counts and shares take in part of that weight.", "These states are calculated without spin–orbit coupling, which would split I 5p.", "The remaining notes are on the crystal's structure and ground state.", "In a wide-gap oxide of Ti, V, Nb, Ta, Mo or W, the gap in r²SCAN is typically 0 to 15% below the measured edge of absorption, by our tests."], "values": {"filled_shells": {"K 3p": {"electrons_per_atom": 6.0, "centre_eV": -10.63, "lower_mark_eV": -10.7, "upper_mark_eV": -10.5}, "Mo 4d": {"electrons_per_atom": 3.4, "centre_eV": -3.75, "lower_mark_eV": -5.6, "upper_mark_eV": -2.4}, "I 5p": {"electrons_per_atom": 2.2, "centre_eV": -4.69, "lower_mark_eV": -6.7, "upper_mark_eV": -1.7}, "O 2p": {"electrons_per_atom": 4.8, "centre_eV": -2.01, "lower_mark_eV": -5.0, "upper_mark_eV": -0.4}}, "shares_within_0.3_eV_of_the_valence_band_top_percent": {"O 2p": 90, "I 5p": 3, "Mo 4d": 1, "the rest": 6}, "shares_within_0.3_eV_of_the_conduction_band_bottom_percent": {"Mo 4d": 58, "O 2p": 34, "I 5p": 3, "the rest": 4}, "shares_of_the_highest_filled_state_percent": {"O 2p": 83, "I 5p": 7, "Mo 4d": 1, "the rest": 10}, "shares_of_the_lowest_empty_state_percent": {"Mo 4d": 62, "O 2p": 33, "I 5p": 1, "the rest": 4}}, "structure": {"cell": {"a": 7.536, "b": 7.497, "c": 10.77, "beta": 112.26}, "sites": [["K", "4e", 0.0847, 0.2302, 0.4259], ["Mo", "4e", 0.4889, 0.4984, 0.2199], ["I", "4e", 0.3092, 0.6756, 0.4552], ["O", "4e", 0.0651, 0.7145, 0.3519], ["O", "4e", 0.2703, 0.5473, 0.589], ["O", "4e", 0.268, 0.5693, 0.1011], ["O", "4e", 0.3487, 0.0259, 0.8678], ["O", "4e", 0.3555, 0.0505, 0.3566], ["O", "4e", 0.4717, 0.2421, 0.6981]], "relaxed_in": "r²SCAN", "starting_structure": "a calculated one from the Materials Project"}, "ground_state": {"method": "r²SCAN", "program": "our DFT code", "energy_above_hull_meV_per_atom": 0, "magnetic_order": "none"}, "notes_on_the_results": {"notes": ["The highest energy at which K 3p holds most of the states is −10.43 eV, with no empty range between that and the next filled states."]}, "run_times": {"this_property": ["Our DFT code, r²SCAN single point with density of states (36 atoms, 48 k-points, 384-point k-mesh for the density of states): 1.9 min on 16 vCPUs (AMD EPYC)."]}}